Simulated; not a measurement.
{"formula": "RhGa2", "space_group": "Pnma", "property": "plasma frequency and Fermi velocity", "method": {"name": "r²SCAN", "program": "The DFT code and BoltzTraP2 26.3.1", "known_error": "In our tests on 28 metals, its plasma frequencies missed the measured ones by 13% in the median and were mostly too high, most of all in the magnets Fe and FeSn, at 1.7 and 2.6 times the measured."}, "notes": ["BoltzTraP2 interpolated the bands from 507 irreducible k-points. The sums over the Fermi surface are at 300 K, without spin–orbit coupling. The plasma frequency is Drude's, unscreened. All electrons are taken to have one mean free path λ, which isn't calculated. Correlations that make electrons heavier are left out."], "structure": {"cell": {"a": 5.661, "b": 3.739, "c": 8.453}, "sites": [["Rh", "4c", 0.2377, 0.25, 0.1729], ["Ga", "4c", 0.341, 0.25, 0.4658], ["Ga", "4c", 0.4495, 0.25, 0.844]], "relaxed_in": "r²SCAN", "starting_structure": "a calculated one from the Open Quantum Materials Database"}, "values": {"plasma_frequency_eV": 4.63, "rms_fermi_velocity_1e5_m_per_s": 8.39, "resistivity_times_mean_free_path_1e-16_ohm_m2": 19.6, "lowest_plasma_frequency_eV": 3.01, "highest_plasma_frequency_eV": 6.59, "resistivity_times_mean_free_path_along_best_axis_1e-16_ohm_m2": 9.67, "resistivity_times_mean_free_path_along_worst_axis_1e-16_ohm_m2": 46.8}, "ground_state": {"method": "r²SCAN", "program": "dft", "energy_above_hull_meV_per_atom": 0, "magnetic_order": "none"}, "notes_on_the_results": {"notes": ["The plasma frequency is 6.59 eV along b, 3.44 along c and 3.01 along a, with a root mean square of 4.63. On their own k-mesh, these sums have 0.17 states per eV and atom at the Fermi level.", "The resistivity times λ is 9.67 × 10⁻¹⁶ Ω m² along b, 35.4 along c and 46.8 along a, with a harmonic mean of 19.6."]}, "run_times": {"this_property": ["r²SCAN single point with band energies, 5 runs (12 atoms, 240 k-points): from 8 s (bands at 84 k-points) to 24 s (bands at 320 k-points) on 16 vCPUs, summing to 81 s.", "BoltzTraP2, band interpolation and Boltzmann transport, 3 runs (12 atoms, 6 bands): from 5 s (84 irreducible k-points) to 8 s (507 irreducible k-points) on 4 vCPUs (AMD EPYC), summing to 20 s.", "Together these used 23 vCPU-minutes."]}}